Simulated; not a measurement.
{"fragment": "Mo((CH3)3CN)", "formula": "MoC4H9N", "face": "Mo(111)", "about": "Part of a network of reactions for the thermal atomic layer deposition of Mo on itself. The slab was cut from the crystal at rev-vdW-DF2's lattice (a = 3.149 Å), and is 9.7 Å thick, with its lowest 50% of atoms held. In rev-vdW-DF2 its surface energy is 8% above that of the lowest face that was tried, (110). In rev-vdW-DF2's tests of this slab with Cl, CO and an adatom, a finer k-mesh than the energies' moved an energy of adsorption by up to 0.03 eV (1.5%), a wider cell (where the site was the same) by 0.010 eV (0.6%), and more held layers by 0.06 eV (3.7%), where the percentages are of those energies' mean size.", "method": "Plane-wave PAW DFT. rev-vdW-DF2 made the structures and vibrations, from starts that learned potentials proposed, and r²SCAN+rVV10, optB88-vdW and RPBE are single points on those structures. optB88-vdW is close kin to rev-vdW-DF2, so their agreement shows little, and RPBE has no dispersion, so it binds large fragments too weakly. A star marks what is adsorbed. Each fragment is alone in its cell on a clean face, where a film that grows is crowded and rough. Energies are electronic, with no zero-point energy unless they say so. The slab is Mo84, with its lowest 42 atoms held, in a cell of 1.20 nm² by 27.5 Å, with a dipole correction. Its k-mesh is 2×2 shifted for structures and 3×3 shifted for energies, which are extrapolated from a Gaussian smearing of 0.2 eV. Each energy had a search for lower electronic states. rev-vdW-DF2's also tested for a magnet, and the other methods have spin only where it found one. Free molecules and solids were relaxed in rev-vdW-DF2 too, in cells and meshes of their own, and each method has one cutoff for them and the slab. Atoms count as bonded within 1.22 times the sum of their covalent radii plus 0.1 Å, and hollows of different stacking aren't told apart. Wavenumbers are with the slab held still, so by the reduced mass the stretch of a bond to one of its atoms is too low, by up to about half where that atom is much the lighter.", "search": "The learned potential PET-MAD relaxed 112 starts, which were made by docking it at random sites. It then tried 96 changes to the lowest. Another learned potential relaxed 144 more starts. DFT relaxed 4 of the proposed structures.", "known_errors": ["Against 9 binding energies of H, O and small molecules on Ru, Rh and Ir, derived from measurements, the mean absolute error was 0.33 eV (29% of the mean size) in rev-vdW-DF2, 0.49 (43%) in r²SCAN+rVV10, 0.33 (29%) in optB88-vdW and 0.29 (25%) in RPBE. In rev-vdW-DF2, all of them were too strong. RPBE's error is mostly that of NH₃ and two alkanes, which it binds too weakly or not at all. In rev-vdW-DF2, 7 differences between them of over 0.2 eV (0.61 on average) were 25% off, and 100% had the right sign. So rev-vdW-DF2 missed our pass mark (0.2 eV and 25%, with differences under 50% off and 85% right in sign). Trends between faces are barely tested. No measured case had a halogen, a precursor or a large ligand, or was on Mo or a compound.", "In all 26 whole reactions that were checked against tabulated enthalpies (of metal halides, carbonyls and RuO₄), all four methods put the way from the gaseous precursor to the film too far uphill, by a mean 1.6 to 1.9 eV a molecule (47% to 57% of the mean size). Their spread doesn't show this error, and how it's shared among the steps is unknown.", "A random 75 early fragments were searched again, about three times as hard and from another seed. In rev-vdW-DF2 that found a state over 0.1 eV lower (3% of a mean formation energy) in 6 of them, by at most 0.8 eV. The larger ones among them had had about 50 to 65 starts on PET-MAD, where later ones have 112."], "formation_energy_eV": {"reaction": "Mo(solid) + 4 CH4(g) + NH3(g) → Mo((CH3)3CN)* + 5 H2(g)", "rev-vdW-DF2": 1.35, "r²SCAN+rVV10": 1.52, "optB88-vdW": 1.28, "RPBE": 3.15, "range": "1.87 eV, 102% of their mean size (0.24 eV without RPBE)", "signs": "agree"}, "in_rev-vdW-DF2": {"bonded": "Mo to 7 Mo; N to 2 Mo", "bonds_to_the_slab_Å": {"Mo1–Mo(s)": [2.4, 2.64, 2.75, 2.77, 2.93, 3.02, 3.06], "N15–Mo(s)": [2.09, 2.21]}, "own_bonds_Å": {"C2–C6": 1.54, "C6–C7": 1.53, "C6–C11": 1.54, "Mo1–N15": 2.07, "C6–N15": 1.48}, "bader_charge_e": -0.72, "bader_charges_e": {"Mo1": 0.23, "C2": 0.01, "C6": 0.36, "C7": -0.05, "C11": 0.01, "N15": -1.22}, "work_function_eV": {"clean": 4.27, "with_it": 3.76}, "d_band_centre_of_the_bonded_atoms_when_clean_eV": -0.17, "largest_move_of_a_slab_atom_Å": 0.14, "wavenumbers_cm-1": "58 79 91 120 140 171 207 215 243 252 286 325 355 433 481 506 535 765 878 900 927 948 984 1020 1143 1189 1212 1283 1336 1358 1397 1417 1429 1437 1441 1475 2737 2811 2907 2918 2972 2983 2986 2991 3001", "structure_Å": "Mo1 0.00 0.00 0.83; C2 3.17 0.35 3.34; H3 2.64 -0.61 3.47; H4 3.51 0.69 4.33; H5 4.05 0.17 2.71; C6 2.24 1.38 2.69; C7 2.98 2.71 2.51; H8 3.33 3.13 3.46; H9 3.89 2.53 1.88; H10 2.29 3.46 2.06; C11 1.00 1.62 3.57; H12 0.45 0.68 3.72; H13 0.32 2.35 3.10; H14 1.29 2.00 4.56; N15 1.81 0.87 1.37; Mo(s) 0.01 -0.08 -1.57; Mo(s) 0.84 -2.52 -0.67; Mo(s) 1.73 1.88 -0.59; Mo(s) -2.58 0.39 -0.70; Mo(s) 2.60 -0.59 0.08; Mo(s) -1.72 -2.01 0.09; Mo(s) -0.94 2.34 0.06"}, "run_times": ["a search for a fragment's poses with the learned potential PET-MAD (99 atoms): 557 s on 16 vCPUs (AMD EPYC).", "relaxations with a learned potential, and not DFT (99 atoms): 36 s on one shared H100.", "rev-vdW-DF2 relaxation of a slab, 5 runs (84 to 99 atoms): 71 to 638 s each on 16 vCPUs (AMD EPYC, Intel Xeon).", "rev-vdW-DF2 single point on a slab, with a search for lower electronic states, 3 runs (84 to 99 atoms): 73 to 837 s each on 16 vCPUs (AMD EPYC, Intel Xeon).", "r²SCAN+rVV10 single point on a slab, with a search for lower electronic states, 2 runs (84 to 99 atoms): 220 to 407 s each on 16 vCPUs (AMD EPYC, Intel Xeon).", "optB88-vdW single point on a slab, with a search for lower electronic states, 2 runs (84 to 99 atoms): 70 to 329 s each on 16 vCPUs (AMD EPYC, Intel Xeon).", "RPBE single point on a slab, with a search for lower electronic states, 2 runs (84 to 99 atoms): 73 to 80 s each on 16 vCPUs (AMD EPYC).", "rev-vdW-DF2 force constants of an adsorbate by finite differences in the DFT code, 3 runs (99 atoms): 713 to 1,875 s each on 16 vCPUs (AMD EPYC, Intel Xeon)."]}